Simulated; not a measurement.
{"formula": "Zr2Rh3Al9", "space_group": "C2/c", "property": "relaxed structure and formation energy", "method": {"name": "r²SCAN", "program": "dft", "known_error": "On alloys and other crystals with few anions or none in our tests, it missed measured formation enthalpies by 0.05 eV per atom and volumes by 1.5% on average. Its competing phases and elements may have used any of our builds. Put on one zero, their energies agreed within 0.13 meV per atom in nine of ten, but about one magnetic run in fifty ended in another state."}, "notes": ["A learned potential took the relaxation's first steps, and DFT finished it. No distortion of lower symmetry was looked for, except any that an order of spins or orbitals brings, so the crystal may be unstable against one.", "The hull is built from a list of measured and predicted phases of these elements, in the same method. Most of those were relaxed by a learned potential and then loosely by DFT, which in a few left the potential's cell as it was.", "In our tests the cohesive energies of 22 transition metals missed by 0.4 eV per atom on average, and a compound carries its elements' errors in proportion.", "A label such as Rh1 counts that element's sites, in the structure's order.", "The formation energy is relative to ω-Zr (lower in r²SCAN than its usual form), fcc Rh and fcc Al.", "Our list of phases has no other structure of this formula, so none was compared."], "caution": "Some of these results are doubtful; see the notes after them.", "structure": {"cell": {"a": 12.884, "b": 7.416, "c": 10.139, "beta": 114.94}, "sites": [["Zr", "8f", 0.1695, 0.0839, 0.2498], ["Rh", "4c", 0.25, 0.25, 0], ["Rh", "8f", 0.0864, 0.2405, 0.5], ["Al", "4e", 0, 0.3641, 0.25], ["Al", "8f", 0.0583, 0.0806, 0.9241], ["Al", "8f", 0.1031, 0.4148, 0.0577], ["Al", "8f", 0.107, 0.3114, 0.7477], ["Al", "8f", 0.226, 0.4155, 0.4261]], "relaxed_in": "r²SCAN", "before_relaxation": {"source": "a calculated one from the Alexandria database", "space_group": "C2/c", "cell": {"a": 12.952, "b": 7.454, "c": 10.209, "beta": 114.88}, "sites": [["Zr", "8f", 0.1695, 0.0838, 0.2498], ["Rh", "4c", 0.25, 0.25, 0], ["Rh", "8f", 0.0863, 0.241, 0.5], ["Al", "4e", 0, 0.3639, 0.25], ["Al", "8f", 0.0582, 0.0804, 0.9238], ["Al", "8f", 0.1039, 0.4147, 0.0596], ["Al", "8f", 0.1072, 0.3111, 0.748], ["Al", "8f", 0.226, 0.4153, 0.4255]]}}, "values": {"formation_energy_eV_per_atom": -0.866, "energy_above_hull_meV_per_atom": 0, "cohesive_energy_eV_per_atom": 5.15, "band_gap_eV": 0.0, "states_at_fermi_level_per_eV_per_atom": 0.14, "unenhanced_sommerfeld_coefficient_mJ_per_K2_per_mol_of_atoms": 0.33, "density_g_per_cm3": 5.55, "volume_Å3_per_atom": 15.69, "magnetic_order": "none", "dimensions_of_bonding": 3, "is_polar": false, "nearest_neighbours_Å": {"Rh–Al": 2.47, "Zr–Al": 2.93}, "neighbours": {"Zr": "11 Al at 2.93 to 3.04 Å and 6 Rh at 3.33 to 3.41 Å", "Rh1 and Rh2": "8 Al at 2.47 to 2.61 Å and 4 Zr at 3.33 to 3.41 Å", "Al1 and Al4": "2 Rh at 2.47 to 2.48 Å, 6 Al at 2.72 to 2.81 Å and 2 Zr at 2.97 to 3.04 Å", "Al2": "3 Rh (1 at 2.48, 1 at 2.58 and 1 at 2.59 Å), 6 Al (5 at 2.72 to 2.83 and 1 at 3.20 Å) and 3 Zr (2 at 2.97 and 1 at 2.99 Å)", "Al3": "3 Rh (1 at 2.52, 1 at 2.60 and 1 at 2.61 Å), 5 Al at 2.72 to 2.81 Å and 2 Zr at 3.02 Å", "Al5": "3 Rh (1 at 2.49 and 2 at 2.57 Å), 5 Al at 2.72 to 2.82 Å and 3 Zr (1 at 2.93, 1 at 2.95 and 1 at 2.98 Å)"}, "lowest_mixture_of_other_formulas": [{"formula": "ZrRhAl5", "space_group": "P4/mmm", "share_of_atoms": 0.5, "formation_energy_eV_per_atom": -0.685, "structure_is_from": "OQMD"}, {"formula": "RhAl", "space_group": "Pm-3m", "share_of_atoms": 0.286, "formation_energy_eV_per_atom": -1.167, "structure_is_from": "the Materials Project"}, {"formula": "ZrAl2", "space_group": "P6_3/mmc", "share_of_atoms": 0.214, "formation_energy_eV_per_atom": -0.607, "structure_is_from": "the Materials Project"}], "energy_above_that_mixture_meV_per_atom": -60}, "notes_on_the_results": {"notes": ["The states at the Fermi level are averaged over about 0.1 eV. Its bands overlap so little that this average may be what gives it most of them, so they and the Sommerfeld coefficient are only rough.", "The relaxed crystal is itself among the listed phases, one from Alexandria.", "No lower state came from starting with parallel spins.", "It has no gap, as the valence and conduction bands overlap, by at least 0.10 eV.", "Its bands, in r²SCAN, touch or overlap only slightly, and that functional can close a real gap."]}, "run_times": {"relaxation_and_ground_state": ["The learned potential PET-MAD, first guess at the structure, which DFT may not use (28 atoms): 13 s on 4 vCPUs (AMD EPYC).", "r²SCAN single point, 5 runs (28 atoms): from 8 s (72 k-points, light settings) to 16 s (240 k-points) on 16 vCPUs (AMD EPYC), summing to 61 s.", "r²SCAN relaxation (28 atoms, 100 k-points, 5 steps): 22 s on 16 vCPUs (AMD EPYC).", "r²SCAN single point with band energies, 3 runs (28 atoms, 108 k-points): from 16 s (bands at 27 k-points) to 29 s (bands at 168 k-points) on 16 vCPUs (AMD EPYC), summing to 67 s.", "Together these used 41 vCPU-minutes."]}}